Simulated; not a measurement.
{"material": "amorphous Si₅₆Ca₃₅Al₉ oxynitride with 15% N", "family": "silicate glasses and oxynitrides", "design": {"base": "Si", "second": "Al", "second_percent": 9, "third": "Ca", "third_percent": 35, "fourth": null, "fourth_percent": 0, "nitrogen": 15}, "nominal_atomic_percent": {"Al": 3.61, "Ca": 14.04, "N": 8.98, "O": 50.9, "Si": 22.46}, "method": "One cell of this glass, which learned potentials quenched from the melt and DFT then relaxed. One cell's values scatter about the glass's. Springs kept the hot anions from pairing. So fast a quench leaves more disorder than a real glass has, and the composition may really crystallise or unmix. VASP then calculated the cells in r²SCAN+rVV10 at one k-point, without spin. A cell counts as relaxed if no force is over 0.15 eV/Å. A learned potential proposes how the ions follow a strain or a field, and directions in which it slides are pinned. That can leave one cell's modulus a fifth too high. The moduli are Voigt's averages, an upper bound. Neighbours are counted within 1.32 times the cation's usual distance to its three nearest anions, and their means are over the cations. The mean bond length averages each kind of bond's median. The formation energy is from the elements' crystals and molecules, whose runs had their own cutoff and k-meshes, with no correction. The electrons' responses are plain r²SCAN's. The spectrum is of independent electrons on a finer mesh, with the empty bands raised by HSE06's shift. Tauc's line is fitted where α is 30,000 to 200,000 per cm, and no gap is given where it ends well below the cells' lowest transitions. The index is at 633 nm, from ε∞ in a finite field, with that spectrum's dispersion.", "check_against_measurements": {"summary": "Against measurements on dense films and bulk glasses of oxides and oxynitrides, this method's mean error, and its root-mean-square error in a change, were: density 1% low and 5% (45 cases); Young's modulus 18% low and 21% (29 cases); index 1% high and 3% (34 cases); dielectric constant κ 3% low and 37% (76 cases); Tauc gap 13% low and 23% (31 cases, and 1 with no value). Over amorphous materials of all sorts, they were 1% high and 2% for 50 bond lengths, and 1% high and 13% for 53 coordination numbers. No formation energy or thermal conductivity was compared.", "properties": {"density": {"bar": "met", "least_change_taken_as_resolved": "12%"}, "Young's modulus": {"bar": "missed, with an error in a change of 21% (23% among films), against a bar of 11% and 64% for predicting no change", "least_change_taken_as_resolved": "26%"}, "refractive index": {"bar": "missed, with an error in a change of 4.1% among films, against a bar of 3.5% and 19% for predicting no change", "least_change_taken_as_resolved": "7%"}, "dielectric constant κ": {"bar": "missed, with an error in a change of 37% (45% among films), against a bar of 15% and 90% for predicting no change", "least_change_taken_as_resolved": "45%"}, "Tauc gap": {"bar": "missed, with an error in a change of 23%, against a bar of 9% and 39% for predicting no change", "least_change_taken_as_resolved": "26%"}, "mean bond length": {"bar": "missed, with an error in a change of 2.7% among films, against a bar of 2% and 22% for predicting no change", "least_change_taken_as_resolved": "4%"}, "mean coordination number": {"bar": "missed, with an error in a change of 13% (15% among films), against a bar of 10% and 69% for predicting no change", "least_change_taken_as_resolved": "17%"}}}, "atoms_in_the_cell": {"Al": 4, "Ca": 14, "N": 8, "O": 50, "Si": 21}, "density_g_per_cm3": 2.758, "youngs_modulus_gpa": 94.68, "mean_coordination": 4.615, "mean_bond_length_angstrom": 1.98, "formation_energy_ev_per_atom": -2.921, "bulk_modulus_gpa": 63.313, "shear_modulus_gpa": 37.849, "failures": [], "structure_from_the_learned_potential": {"cubic_cell_side_angstrom": 10.943, "positions_angstrom": {"Al": [[3.372, 6.5, 3.521], [5.371, 5.002, 6.498], [10.461, 0.916, 2.11], [6.094, 3.678, 3.917]], "Ca": [[2.758, 1.133, 0.755], [4.697, 0.955, 3.926], [10.637, 0.264, 9.033], [7.131, 10.554, 7.903], [9.498, 8.742, 10.805], [6.004, 8.667, 4.795], [0.34, 3.996, 8.036], [0.328, 8.743, 3.986], [7.857, 3.272, 9.143], [9.311, 6.048, 1.557], [5.557, 2.765, 0.687], [8.22, 6.141, 4.913], [1.029, 7.548, 7.455], [9.608, 1.038, 5.711]], "N": [[2.976, 8.329, 8.907], [2.238, 8.021, 0.3], [2.699, 4.811, 4.051], [2.528, 1.884, 3.275], [7.371, 8.149, 6.595], [4.226, 9.624, 6.45], [0.983, 0.592, 5.4], [7.285, 6.723, 9.077]], "O": [[5.321, 8.648, 1.899], [9.297, 10.047, 6.911], [6.207, 5.072, 4.933], [4.755, 6.215, 2.444], [0.479, 1.909, 1.035], [2.972, 10.271, 4.095], [7.813, 1.664, 7.067], [5.315, 1.499, 7.59], [9.587, 1.977, 3.258], [0.039, 1.808, 7.46], [1.52, 3.185, 5.983], [9.599, 6.528, 10.35], [7.148, 7.287, 3.311], [10.686, 7.998, 1.716], [5.27, 6.547, 7.244], [1.517, 5.572, 6.646], [7.069, 10.12, 0.818], [3.923, 7.777, 4.603], [9.289, 4.748, 3.495], [6.381, 4.522, 10.451], [2.679, 5.617, 10.146], [0.317, 8.898, 9.363], [3.959, 2.16, 9.933], [1.74, 10.714, 10.323], [9.385, 0.134, 1.003], [0.657, 10.809, 2.9], [6.965, 6.697, 0.872], [3.84, 4.246, 6.429], [1.957, 7.421, 2.943], [2.654, 1.479, 7.621], [9.507, 3.68, 1.163], [9.862, 2.358, 9.791], [8.503, 10.492, 9.654], [4.153, 10.704, 8.977], [6.354, 10.446, 3.471], [1.674, 8.63, 5.727], [9.616, 7.487, 7.865], [4.876, 6.856, 10.367], [6.087, 2.343, 5.134], [9.266, 4.91, 8.234], [7.3, 3.29, 2.681], [2.763, 3.852, 1.371], [6.434, 3.863, 7.348], [0.955, 5.778, 1.22], [4.701, 3.249, 2.938], [0.807, 3.916, 10.436], [5.677, 8.789, 8.551], [9.719, 7.892, 5.299], [7.297, 1.672, 10.772], [4.828, 0.441, 1.594]], "Si": [[3.045, 3.466, 3.034], [1.408, 1.667, 6.576], [8.962, 6.346, 8.888], [6.336, 6.11, 10.391], [1.232, 7.38, 1.516], [5.879, 10.191, 1.937], [8.022, 0.283, 0.09], [10.575, 2.93, 0.129], [4.179, 9.333, 8.088], [1.782, 9.157, 9.995], [9.022, 8.474, 6.635], [1.892, 4.778, 0.353], [3.977, 1.328, 8.57], [1.779, 0.542, 3.949], [6.415, 7.505, 7.821], [8.923, 3.382, 2.734], [6.401, 2.373, 6.726], [2.408, 4.549, 5.753], [3.147, 9.069, 5.301], [3.309, 7.153, 10.174], [6.019, 7.188, 2.16]]}}, "structure_relaxed_by_dft": {"cubic_cell_side_angstrom": 10.934, "positions_angstrom": {"Al": [[3.374, 6.498, 3.52], [5.361, 5.013, 6.493], [10.457, 0.902, 2.107], [6.084, 3.68, 3.91]], "Ca": [[2.754, 1.124, 0.752], [4.688, 0.962, 3.915], [10.616, 0.251, 8.989], [7.126, 10.542, 7.885], [9.482, 8.718, 10.785], [6.011, 8.677, 4.797], [0.339, 3.976, 8.031], [0.329, 8.736, 4.001], [7.852, 3.26, 9.138], [9.31, 6.043, 1.572], [5.549, 2.774, 0.69], [8.22, 6.137, 4.922], [1.015, 7.535, 7.448], [9.604, 1.046, 5.704]], "N": [[2.979, 8.331, 8.891], [2.237, 8.015, 0.294], [2.682, 4.814, 4.042], [2.52, 1.877, 3.265], [7.37, 8.161, 6.606], [4.246, 9.63, 6.441], [0.986, 0.567, 5.392], [7.283, 6.724, 9.076]], "O": [[5.309, 8.638, 1.904], [9.311, 10.048, 6.915], [6.2, 5.074, 4.928], [4.744, 6.199, 2.427], [0.483, 1.905, 1.039], [2.981, 10.258, 4.087], [7.802, 1.66, 7.055], [5.307, 1.52, 7.598], [9.581, 1.963, 3.255], [0.029, 1.808, 7.432], [1.524, 3.169, 5.951], [9.594, 6.497, 10.354], [7.134, 7.28, 3.328], [10.678, 7.997, 1.713], [5.263, 6.56, 7.234], [1.488, 5.555, 6.641], [7.062, 10.104, 0.817], [3.943, 7.769, 4.598], [9.274, 4.732, 3.509], [6.399, 4.517, 10.453], [2.676, 5.613, 10.13], [0.315, 8.884, 9.35], [3.941, 2.177, 9.934], [1.732, 10.715, 10.299], [9.374, 0.142, 0.994], [0.663, 10.781, 2.887], [6.968, 6.695, 0.884], [3.827, 4.261, 6.426], [1.966, 7.431, 2.948], [2.64, 1.483, 7.621], [9.497, 3.672, 1.164], [9.855, 2.343, 9.779], [8.491, 10.475, 9.638], [4.15, 10.709, 8.971], [6.348, 10.446, 3.466], [1.695, 8.604, 5.729], [9.604, 7.487, 7.88], [4.876, 6.843, 10.351], [6.068, 2.351, 5.13], [9.258, 4.896, 8.224], [7.288, 3.275, 2.677], [2.766, 3.842, 1.361], [6.431, 3.876, 7.34], [0.97, 5.774, 1.232], [4.69, 3.245, 2.941], [0.798, 3.917, 10.425], [5.679, 8.797, 8.562], [9.722, 7.876, 5.314], [7.273, 1.667, 10.752], [4.819, 0.441, 1.589]], "Si": [[3.034, 3.465, 3.029], [1.407, 1.658, 6.556], [8.953, 6.33, 8.888], [6.342, 6.108, 10.388], [1.238, 7.382, 1.519], [5.87, 10.181, 1.931], [8.008, 0.281, 0.083], [10.566, 2.92, 0.129], [4.184, 9.338, 8.083], [1.784, 9.153, 9.983], [9.021, 8.472, 6.646], [1.893, 4.773, 0.347], [3.966, 1.341, 8.569], [1.78, 0.532, 3.939], [6.408, 7.51, 7.826], [8.912, 3.369, 2.736], [6.389, 2.381, 6.722], [2.394, 4.546, 5.739], [3.163, 9.062, 5.297], [3.311, 7.15, 10.154], [6.011, 7.179, 2.165]]}}, "run_times": ["melt and quench on the learned potential PET-MAD-S 1.6 (with VASP's single points, to correct its pressure), 6 runs (97 to 102 atoms): 7,084 to 9,636 s each on 4 vCPUs (AMD EPYC, Intel Xeon).", "r²SCAN+rVV10 relaxation in VASP, 6 runs (97 to 102 atoms): 235 to 1,463 s each on 16 vCPUs (AMD EPYC, Intel Xeon).", "r²SCAN response to a field in VASP, 4 runs (97 to 102 atoms): 692 to 1,970 s each on 16 vCPUs (AMD EPYC, Intel Xeon).", "r²SCAN+rVV10 force constants in VASP, 4 runs (97 to 102 atoms): 475 to 826 s each on 16 vCPUs (AMD EPYC, Intel Xeon).", "r²SCAN+rVV10 elastic constants in VASP, 6 runs (97 to 102 atoms): 687 to 1,558 s each on 16 vCPUs (AMD EPYC, Intel Xeon).", "HSE06 levels in VASP, 4 runs (97 to 102 atoms): 173 to 264 s each on 16 vCPUs (AMD EPYC, Intel Xeon).", "r²SCAN optical spectrum in VASP, 4 runs (97 to 102 atoms): 609 to 924 s each on 16 vCPUs (AMD EPYC, Intel Xeon)."]}